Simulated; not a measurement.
{"formula": "NbPt3", "space_group": "Pmmn", "property": "surface energy and work function", "of": {"face": "(1 0 0)", "termination": "NbPt3, with NbPt3 at 2.29 Å beneath it as cut"}, "method": {"name": "r²SCAN on a slab", "program": "dft", "known_error": "In our r²SCAN tests, work functions were 0.2 eV too low on average and up to 0.7 (37 faces of 16 crystals), and five elements' mean surface energies within 21% of measurement; compounds' are untested."}, "notes": ["The surface stress is rough: in our test on one face of a metal, it went from 0.8 to 1.9 N/m with the mesh and the thickness.", "The cut breaks 22.0 Nb–Pt (2.77 to 2.82 Å) and 22.0 Pt–Pt (2.81 to 2.82 Å) bonds per nm², for the two new faces together.", "The slab is bare and stoichiometric. A learned potential (PET-OMat) chose its cut and starting positions, from which r²SCAN relaxed it. A reconstruction may have been missed, and no other thickness was tried.", "The values leave out spin–orbit coupling."], "structure": {"origin_choice": 2, "cell": {"a": 4.59, "b": 5.565, "c": 4.899}, "sites": [["Nb", "2a", 0.25, 0.25, 0.1581], ["Pt", "2b", 0.25, 0.75, 0.1591], ["Pt", "4e", 0.25, 0.5001, 0.665]], "relaxed_in": "r²SCAN", "starting_structure": "a calculated one from the Materials Project", "slab": {"atoms": 24, "thickness_A": 13.8, "surface_cell": {"a": 4.9, "b": 5.57, "gamma": 90.0}}}, "values": {"surface_energy_J_per_m2": 1.95, "work_function_eV": 5.05, "tensile_surface_stress_averaged_over_directions_N_per_m": 3.4, "outer_atoms_move_out_from_slab_middle_A": {"Nb": -0.16, "Pt": 0.0}}, "ground_state": {"method": "r²SCAN", "program": "dft", "energy_above_hull_meV_per_atom": 0, "magnetic_order": "none"}, "run_times": {"this_property": ["The learned potential PET-OMat, screening and relaxations of candidate slabs, 3 runs (at most 112 atoms): from 17 s (1 face) to 77 s (12 faces) on 16 vCPUs, summing to 2.0 min.", "r²SCAN relaxation in a fixed cell, 4 runs (cell with vacuum): from 99 s (24 atoms, 56 k-points, 4 steps) to 12 min (48 atoms, 32 k-points, 6 steps) on 16 vCPUs, summing to 22 min.", "r²SCAN single point, 8 runs: from 14 s (8 atoms, 1,680 k-points) to 3.5 min (48 atoms, 72 k-points, cell with vacuum) on 16 vCPUs, summing to 7.8 min.", "Together these used 8.5 vCPU-hours.", "These runs were for 4 cuts of its faces together."]}}